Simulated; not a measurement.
{"formula": "Pd3Sn", "space_group": "Pm-3m", "property": "relaxed structure and ground state", "method": {"name": "r²SCAN+D4", "program": "dft", "in_general": "The crystal is relaxed with density functional theory in a plane-wave PAW code, using r²SCAN+D4, with spin. That is r²SCAN, a meta-GGA functional, with the D4 correction for dispersion forces. DFT starts from a learned potential's guess (PET-MAD or PET-OMat) where that lies near the starting structure, and from the starting structure too where the guess goes far. A few collinear magnetic orders are tried wherever a moment survives, and the relaxation keeps the starting symmetry unless such an order lowers it. All this is at 0 K, for perfectly ordered crystals, without zero-point energy, spin–orbit coupling or a Hubbard U. D4 adds an attraction between pairs of atoms, whose strength goes by their elements, their numbers of neighbours and their estimated charges, and a term for triples. For many elements the pairs' strength can change abruptly with the number of neighbours, which put steps of up to 40 meV per atom in the energies of their measured crystals as we scaled the cells. Such steps turned up with Be, Na, Mg, K, Ca, Cr, Mn, Fe, Co, Ni, Rb, Sr, Tc, Ru, Pd, In, Sn, Cs, Ba, Eu, Re, Os, Tl and Pb, though seldom with some of them. Smaller ones, of up to about 7 meV per atom, also turned up with some of the other elements, most often Mo and W.", "caveats": ["Grey tin, the reference for Sn, really lies about 0.02 eV per atom below white tin, the metal (Mehl et al., arXiv:2010.07168), and r²SCAN makes that 0.13. So a metal's formation energy can be about 0.1 eV too high for each Sn atom, as our fit to measured intermetallics also finds, with a wide scatter. That changes its energy above competing phases only as far as elemental Sn is one of those competing phases."]}, "notes": ["Grey tin, the reference for Sn, really lies about 0.02 eV per atom below white tin, the metal (Mehl et al., arXiv:2010.07168), and r²SCAN makes that 0.13. So a metal's formation energy can be about 0.1 eV too high for each Sn atom, as our fit to measured intermetallics also finds, with a wide scatter. That changes its energy above competing phases only as far as elemental Sn is one of those competing phases.", "The dispersion term of r²SCAN+D4 can change abruptly with an atom's number of neighbours. As we scaled measured crystals' cells, this put steps of up to 23 meV per atom in the energies of some with Pd, and of up to 7 meV per atom in the energies of some with Sn. We didn't check this crystal or its elements' references for such a step. One could make its cell and energy wrong."], "values": {"volume_Å3_per_atom": 15.87, "density_g_per_cm3": 11.46, "formation_energy_eV_per_atom": -0.524, "band_gap_eV": 0.0, "magnetic_order": "none"}, "structure": {"cell": {"a": 3.989}, "sites": [["Pd", "3c", 0, 0.5, 0.5], ["Sn", "1a", 0, 0, 0]], "relaxed_in": "r²SCAN+D4", "starting_structure": "a measured one from the Crystallography Open Database", "before_relaxation": {"space_group": "Pm-3m", "cell": {"a": 3.967}, "sites": [["Pd", "3c", 0, 0.5, 0.5], ["Sn", "1a", 0, 0, 0]]}}, "measured": ["Measured at an unlisted temperature: a = 3.967 Å (Shelton et al., The Canadian Mineralogist 19, 599, 1981; COD 9004160). The relaxed volume is 1.7% larger."], "notes_on_the_results": {"notes": ["Relaxed Pd₃Sn: space group Pm-3m, 4 atoms in the primitive cell, 15.87 Å³ per atom, 11.46 g/cm³", "Neighbours: Pd has 8 Pd at 2.82 Å and 4 Sn at 2.82 Å [cuboctahedron]. Sn has 12 Pd at 2.82 Å [cuboctahedron]. The shortest Sn–Sn distance is 3.99 Å.", "Formation energy: −0.524 eV per atom, from fcc Pd (space group Fm-3m, ferromagnetic in r²SCAN+D4, unlike the real metal; the moments lower it by about 10 meV per atom) and grey Sn (space group Fd-3m).", "Magnetism: no moments. No lower state came from starting with parallel spins.", "Band gap (r²SCAN+D4): none, so it is a metal. Its electrons could fill whole bands, but these overlap the next by at least 0.70 eV. The density of states at the Fermi level, averaged over about 0.1 eV, is 0.21 per eV per atom."]}, "run_times": {"this_calculation": ["r²SCAN+D4 single point, 4 runs (4 atoms): from 3 s (500 k-points, light settings) to 4 s (500 k-points, spin-polarised, light settings) on 4 vCPUs, summing to 15 s.", "r²SCAN+D4 relaxation, 2 runs (4 atoms): 5 s (9×9×9 k-mesh, 6 steps) and 11 s (3,456 k-points, 4 steps) on 4 vCPUs (Intel Xeon).", "r²SCAN+D4 single point with band energies, 4 runs (4 atoms, 686 k-points): from 4 s (bands at 9 k-points) to 14 s (bands at 386 k-points) on 4 vCPUs, summing to 29 s.", "Together these used 4.0 vCPU-minutes."]}}